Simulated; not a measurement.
{"formula": "C23H15NO", "space_group": "P-1", "property": "spin–orbit splittings at the band edges", "method": {"name": "r²SCAN with spin–orbit coupling", "program": "dft", "known_error": "In our tests on 11 semiconductors with no atom heavier than tellurium, r²SCAN's split-off energies were typically 5% under the measured ones (in Carrier and Wei, arXiv:cond-mat/0403409), while its gaps are usually too narrow, and its spin splittings have had only one test against measurement (Sakano et al., arXiv:1205.3005)."}, "notes": ["The bands, and so the gap, were made self-consistent with spin–orbit coupling, with no atom moved.", "The crystal has an inversion, which with time reversal keeps every level twofold, so no band's spins are split.", "Coordinates of k are in the reciprocal axes of the conventional cell."], "caution": "The crystal's structure or ground state is in some doubt; see the notes after the results.", "structure": {"cell": {"a": 9.085, "b": 9.684, "c": 9.92, "alpha": 111.68, "beta": 90.71, "gamma": 113.04}, "sites": [["C", "2i", 0.0021, 0.215, 0.108], ["C", "2i", 0.0605, 0.1451, 0.86], ["C", "2i", 0.0915, 0.3442, 0.6816], ["C", "2i", 0.1048, 0.9293, 0.1943], ["C", "2i", 0.1166, 0.4391, 0.5993], ["C", "2i", 0.117, 0.217, 0.0142], ["C", "2i", 0.1624, 0.8575, 0.9485], ["C", "2i", 0.1558, 0.9852, 0.6377], ["C", "2i", 0.179, 0.1517, 0.7575], ["C", "2i", 0.1835, 0.2573, 0.6708], ["C", "2i", 0.2189, 0.933, 0.1013], ["C", "2i", 0.2288, 0.4423, 0.5052], ["C", "2i", 0.2688, -0.0064, 0.5535], ["C", "2i", 0.2997, 0.2634, 0.5797], ["C", "2i", 0.3203, 0.3523, 0.4941], ["C", "2i", 0.3236, 0.6162, 0.021], ["C", "2i", 0.3519, 0.2307, 0.8385], ["C", "2i", 0.3614, 0.6773, 0.1824], ["C", "2i", 0.3964, 0.0182, 0.1664], ["C", "2i", 0.3895, 0.2939, 0.9961], ["C", "2i", 0.3967, 0.1682, 0.5899], ["C", "2i", 0.4404, 0.6299, 0.9373], ["C", "2i", 0.4668, 0.2416, 0.7528], ["H", "2i", 0.0003, 0.3401, 0.7512], ["H", "2i", 0.0479, 0.2724, 0.2258], ["H", "2i", 0.0463, 0.5095, 0.6098], ["H", "2i", 0.0518, 0.8745, 0.6267], ["H", "2i", 0.1463, 0.9851, 0.3129], ["H", "2i", 0.1956, 0.558, 0.9721], ["H", "2i", 0.2487, 0.8563, 0.8737], ["H", "2i", 0.2464, 0.5143, 0.4398], ["H", "2i", 0.2703, 0.8885, 0.463], ["H", "2i", 0.4073, 0.3539, 0.4202], ["H", "2i", 0.4178, 0.0115, 0.2718], ["H", "2i", 0.4104, 0.5819, 0.818], ["H", "2i", 0.4442, 0.1484, 0.1871], ["H", "2i", 0.4661, 0.9648, 0.0931], ["H", "2i", 0.4901, 0.1767, 0.5217], ["O", "2i", 0.253, 0.661, 0.2576], ["N", "2i", 0.2785, 0.2879, 0.0799]], "relaxed_in": "r²SCAN+rVV10", "starting_structure": "a measured one from the Crystallography Open Database"}, "values": {"r²SCAN_gap_without_the_coupling_eV": 1.38, "r²SCAN_gap_with_the_coupling_eV": 1.38, "valence_top_at": "Γ", "conduction_bottom_at": "zone-boundary point k = (0.5, −0.5, 0)", "valence_spin_splitting_meV": 0, "valence_spin_splitting_coefficient_α_eV_Å": 0, "conduction_spin_splitting_meV": 0, "conduction_spin_splitting_coefficient_α_eV_Å": 0}, "ground_state": {"method": "r²SCAN+rVV10", "program": "dft", "energy_above_hull_meV_per_atom": 223, "magnetic_order": "none"}, "notes_on_the_results": {"notes": ["Without the coupling, neither edge is a threefold level that lies clear of the other bands, so no split-off energy is given.", "The remaining notes are on the crystal's structure and ground state.", "Its volume ends 6% smaller than in the measured structure from which it began. The calculation leaves out thermal and zero-point expansion.", "In our tests on crystals of molecules, so narrow a gap in r²SCAN+rVV10 was typically 25 to 40% narrower than HSE06's, which may itself be too narrow."]}, "run_times": {"this_property": ["r²SCAN single point, 2 runs (80 atoms): 11 s (18 k-points) and 92 s (4×4×4 k-mesh) on 16 vCPUs.", "r²SCAN single point with band energies, 3 runs (80 atoms, 18 k-points): from 33 s (bands at 30 k-points) to 98 s (bands at 68 k-points) on 16 vCPUs (Intel Xeon), summing to 2.8 min.", "r²SCAN+SOC single point with band energies (80 atoms, 18 k-points, with a search for the band edges over many further k-points): 36 s on 16 vCPUs (AMD EPYC).", "Together these used 81 vCPU-minutes."]}}